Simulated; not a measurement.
{"formula": "Na3Np2TiS6", "space_group": "C2/m", "property": "band gap", "method": {"name": "HSE06, without phonons or spin–orbit coupling", "program": "dft", "known_error": "We have no test on such magnets, and in our tests on four magnetic dioxides of actinides HSE06 missed the measured gap by 0.3 eV on average."}, "notes": ["The least direct gap is taken within one spin.", "HSE06 can hold up moments and open a false gap in a compound that is really a metal, as many with one d electron or a mixed valence are.", "HSE06 with spin–orbit coupling isn't set up here for magnets.", "Spin–orbit coupling, which is left out, splits a partly filled f shell, and may change this gap markedly.", "Coordinates of k are in the reciprocal axes of the conventional cell.", "The remaining notes are on the crystal's structure and ground state.", "A partly filled 5f shell has several states in r²SCAN, and a calculation can end in one that is up to 0.1 eV per atom above the lowest, with another gap and another ranking of the magnetic orders.", "The ground state's moments on neptunium are the spins alone, without the orbital moments that spin–orbit coupling brings. The real moments on neptunium, and their order, may be quite different, or they may vanish.", "r²SCAN puts the filled 5f levels of neptunium too high and the empty ones too low, so the real gap may be much wider than r²SCAN's.", "r²SCAN can choose the wrong magnetic order, or give one to a crystal that really has none."], "caution": "The crystal's structure or ground state is in some doubt; see the notes after the results.", "structure": {"cell": {"a": 6.8, "b": 11.839, "c": 7.026, "beta": 109.16}, "sites": [["Na", "2a", 0, 0, 0], ["Na", "4g", 0, 0.3336, 0], ["Np", "4h", 0, 0.1651, 0.5], ["Ti", "2d", 0, 0.5, 0.5], ["S", "4i", 0.263, 0, 0.7257], ["S", "8j", 0.2289, 0.3452, 0.7253]], "relaxed_in": "r²SCAN", "starting_structure": "a calculated one from the Alexandria database"}, "values": {"band_gap_eV": 0.93, "gap_type": "indirect", "valence_top_at": "Γ", "conduction_bottom_at": "zone-boundary point k = (0, 1, 0)", "least_direct_gap_eV": 1.21, "least_direct_gap_at": "zone-boundary point k = (0, 1, 0)", "band_gap_with_spin_orbit_eV": null}, "ground_state": {"method": "r²SCAN", "program": "dft", "energy_above_hull_meV_per_atom": 29, "band_gap_eV": 0.07, "band_gap_with_spin_orbit_eV": 0.0, "magnetic_order": "ferromagnetic", "kind_of_order_is_decided_in_this_method": false}, "notes_on_the_results": {"notes": ["Both edges belong to the majority spin.", "The remaining notes are on the crystal's structure and ground state.", "The magnetic order is undecided, since an order that lay near or below parallel spins in rougher runs has no final run on this structure.", "The gap depends on the magnetic order: on the k-points of the final runs in r²SCAN, an order with opposed spins at +16.8 meV per Np or Ti atom has a gap of about 0.4 eV, where the given order has none.", "A distortion to a lower symmetry strains the crystal by up to 0.5% and shifts atoms by up to 0.04 Å, which is averaged out in the structure that is given."]}, "run_times": {"this_property": ["HSE06 single point with band energies, 2 runs (12 atoms, 3×3×3 k-mesh, bands at 10 k-points, spin-polarised): 7.0 to 13 min each on 16 vCPUs (Intel Xeon).", "PBEsol+U single point, 2 runs (12 atoms, 12 k-points, spin-polarised): 21 s to 3.3 min each on 4 vCPUs (Intel Xeon).", "PBEsol+U search for the lowest filling of the orbitals (12 atoms, 12 k-points, spin-polarised, light settings): 4.2 min on 4 vCPUs (Intel Xeon).", "Together these used 5.7 vCPU-hours."]}}